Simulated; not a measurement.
{"formula": "MnPd4Al5", "space_group": "P4/mmm", "property": "relaxed structure and formation energy", "method": {"name": "r²SCAN", "program": "dft", "known_error": "On magnetic metals in our tests, it missed measured formation enthalpies by 0.08 eV per atom and volumes by 2% on average. Its competing phases and elements may have used any of our builds. Put on one zero, their energies agreed within 0.13 meV per atom in nine of ten, but about one magnetic run in fifty ended in another state."}, "notes": ["A learned potential took the relaxation's first steps, and DFT finished it. No distortion of lower symmetry was looked for, except any that an order of spins or orbitals brings, so the crystal may be unstable against one.", "The hull is built from a list of measured and predicted phases of these elements, in the same method. Most of those were relaxed by a learned potential and then loosely by DFT, which in a few left the potential's cell as it was.", "In our tests the cohesive energies of 22 transition metals missed by 0.4 eV per atom on average, and a compound carries its elements' errors in proportion.", "The states at the Fermi level are averaged over about 0.1 eV.", "A label such as Pd1 counts that element's sites, in the structure's order.", "The formation energy is relative to antiferromagnetic δ-Mn (lower in r²SCAN than its usual form), fcc Pd (ferromagnetic in r²SCAN, unlike the real metal; the moments lower that metal by about 10 meV per Pd atom) and fcc Al.", "Our list of phases has no other structure of this formula, so none was compared.", "r²SCAN can give a metal moments that are too large, or that the real one lacks, and can choose the wrong order."], "caution": "Some of these results are doubtful; see the notes after them.", "values": {"formation_energy_eV_per_atom": -0.766, "energy_above_hull_meV_per_atom": 40, "cohesive_energy_eV_per_atom": 4.53, "band_gap_eV": 0.0, "states_at_fermi_level_per_eV_per_atom": 0.34, "unenhanced_sommerfeld_coefficient_mJ_per_K2_per_mol_of_atoms": 0.81, "density_g_per_cm3": 7.2, "volume_Å3_per_atom": 14.2, "magnetic_order": "antiferromagnetic", "kind_of_order_is_decided_in_this_method": false, "net_moment_μB_per_formula_unit": 0.0, "dimensions_of_bonding": 3, "is_polar": false, "nearest_neighbours_Å": {"Pd–Al": 2.63, "Mn–Al": 2.67}, "neighbours": {"Mn": "8 Al at 2.67 Å and 4 Mn at 3.01 Å", "Pd1": "8 Al at 2.64 Å and 4 Pd at 3.01 Å", "Pd2": "8 Al (4 at 2.63 and 4 at 2.64 Å) and 4 Pd at 3.01 Å", "Al1": "8 Pd at 2.64 Å and 4 Al at 3.01 Å", "Al2": "4 Pd at 2.64 Å, 4 Mn at 2.67 Å and 4 Al at 3.01 Å", "Al3": "8 Pd (4 at 2.63 and 4 at 2.64 Å) and 4 Al at 3.01 Å"}, "shortest_distances_of_other_pairs_Å": {"Mn–Pd": 3.18}, "lowest_mixture_of_other_formulas": [{"formula": "PdAl", "space_group": "P2_13", "share_of_atoms": 0.8, "formation_energy_eV_per_atom": -0.926, "structure_is_from": "the Materials Project"}, {"formula": "MnAl", "space_group": "P4/mmm", "share_of_atoms": 0.2, "formation_energy_eV_per_atom": -0.324, "structure_is_from": "the Materials Project"}], "energy_above_that_mixture_meV_per_atom": 40}, "structure": {"cell": {"a": 3.005, "c": 15.719}, "sites": [["Mn", "1a", 0, 0, 0], ["Pd", "2g", 0, 0, 0.2024], ["Pd", "2g", 0, 0, 0.4001], ["Al", "1d", 0.5, 0.5, 0.5], ["Al", "2h", 0.5, 0.5, 0.1023], ["Al", "2h", 0.5, 0.5, 0.3017]], "relaxed_in": "r²SCAN", "before_relaxation": {"source": "a calculated one from the Alexandria database", "space_group": "P4/mmm", "cell": {"a": 3.027, "c": 15.632}, "sites": [["Mn", "1a", 0, 0, 0], ["Pd", "2g", 0, 0, 0.1988], ["Pd", "2g", 0, 0, 0.3991], ["Al", "1d", 0.5, 0.5, 0.5], ["Al", "2h", 0.5, 0.5, 0.0978], ["Al", "2h", 0.5, 0.5, 0.2997]]}}, "notes_on_the_results": {"notes": ["The magnetic order is undecided, since the lowest states are too close to rank with confidence."]}, "run_times": {"relaxation_and_ground_state": ["The learned potential PET-OMat, first guess at the structure, which DFT may not use (10 atoms): 7 s on 4 vCPUs (AMD EPYC).", "r²SCAN single point, 5 runs (10 atoms, spin-polarised): from 9 s (64 k-points) to 18 s (512 k-points, light settings) on 4 vCPUs (AMD EPYC), summing to 63 s.", "r²SCAN single point, 9 runs (spin-polarised): from 10 s (20 atoms, 162 k-points, light settings) to 46 s (40 atoms, 128 k-points, light settings) on 16 vCPUs (AMD EPYC), summing to 3.2 min.", "r²SCAN relaxation, 2 runs (spin-polarised): 13 s (10 atoms, 324 k-points, 6 steps) and 25 s (20 atoms, 338 k-points, 4 steps) on 16 vCPUs (AMD EPYC).", "r²SCAN single point with band energies (20 atoms, 338 k-points, bands at 126 k-points, spin-polarised): 31 s on 16 vCPUs (AMD EPYC).", "Together these used 75 vCPU-minutes."]}}